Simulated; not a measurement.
{"formula": "Ba2Zn6Si3", "space_group": "P-62m", "property": "relaxed structure and formation energy", "method": {"name": "r²SCAN", "program": "dft", "known_error": "On alloys and other crystals with few anions or none in our tests, it missed measured formation enthalpies by 0.05 eV per atom and volumes by 1.5% on average. Its competing phases and elements may have used any of our builds. Put on one zero, their energies agreed within 0.13 meV per atom in nine of ten, but about one magnetic run in fifty ended in another state."}, "notes": ["A learned potential took the relaxation's first steps, and DFT finished it. No distortion of lower symmetry was looked for, except any that an order of spins or orbitals brings, so the crystal may be unstable against one.", "The hull is built from a list of measured and predicted phases of these elements, in the same method. Most of those were relaxed by a learned potential and then loosely by DFT, which in a few left the potential's cell as it was.", "The states at the Fermi level are averaged over about 0.1 eV.", "A label such as Zn1 counts that element's sites, in the structure's order.", "The formation energy is relative to bcc Ba, hcp Zn and diamond Si.", "Our list of phases has no other structure of this formula, so none was compared."], "values": {"formation_energy_eV_per_atom": -0.286, "energy_above_hull_meV_per_atom": 49, "cohesive_energy_eV_per_atom": 2.73, "band_gap_eV": 0.0, "states_at_fermi_level_per_eV_per_atom": 0.24, "unenhanced_sommerfeld_coefficient_mJ_per_K2_per_mol_of_atoms": 0.56, "density_g_per_cm3": 5.46, "volume_Å3_per_atom": 20.76, "magnetic_order": "none", "dimensions_of_bonding": 3, "is_polar": false, "nearest_neighbours_Å": {"Zn–Si": 2.49, "Ba–Si": 3.34}, "neighbours": {"Ba": "6 Si at 3.34 Å and 9 Zn (3 at 3.36 and 6 at 3.51 Å)", "Zn1": "2 Si at 2.49 Å, 6 Zn (2 at 2.51 and 4 at 2.94 Å) and 2 Ba at 3.36 Å", "Zn2": "3 Si (2 at 2.54 and 1 at 2.82 Å), 4 Zn at 2.94 Å and 4 Ba at 3.51 Å", "Si": "5 Zn (2 at 2.49, 2 at 2.54 and 1 at 2.82 Å) and 4 Ba at 3.34 Å"}, "lowest_mixture_of_other_formulas": [{"formula": "BaZn2Si2", "space_group": "I4/mmm", "share_of_atoms": 0.401, "formation_energy_eV_per_atom": -0.352, "structure_is_from": "the Materials Project"}, {"formula": "BaZn13", "space_group": "Fm-3c", "share_of_atoms": 0.374, "formation_energy_eV_per_atom": -0.216, "structure_is_from": "the Materials Project"}, {"formula": "Ba2ZnSi3", "space_group": "Fmmm", "share_of_atoms": 0.225, "formation_energy_eV_per_atom": -0.501, "structure_is_from": "Alexandria"}], "energy_above_that_mixture_meV_per_atom": 49}, "structure": {"cell": {"a": 7.846, "c": 4.283}, "sites": [["Ba", "2c", "1/3", "2/3", 0], ["Zn", "3f", 0.1844, 0, 0], ["Zn", "3g", 0.7057, 0, 0.5], ["Si", "3g", 0.3468, 0, 0.5]], "relaxed_in": "r²SCAN", "before_relaxation": {"source": "a calculated one from the Open Quantum Materials Database", "space_group": "P-62m", "cell": {"a": 7.858, "c": 4.312}, "sites": [["Ba", "2c", "1/3", "2/3", 0], ["Zn", "3f", 0.1866, 0, 0], ["Zn", "3g", 0.7019, 0, 0.5], ["Si", "3g", 0.3517, 0, 0.5]]}}, "notes_on_the_results": {"notes": ["The relaxed crystal is itself among the listed phases, one from OQMD.", "No lower state came from starting with parallel spins.", "Its electrons could fill whole bands, but these overlap the next by at least 1.86 eV."]}, "run_times": {"relaxation_and_ground_state": ["The learned potential PET-MAD, first guess at the structure, which DFT may not use (11 atoms): 9 s on 4 vCPUs (AMD EPYC).", "r²SCAN single point, 5 runs (11 atoms): from 9 s (200 k-points, light settings) to 18 s (588 k-points) on 4 vCPUs (AMD EPYC), summing to 70 s.", "r²SCAN relaxation (11 atoms, 225 k-points, 5 steps): 12 s on 16 vCPUs (AMD EPYC).", "r²SCAN single point with band energies (11 atoms, 225 k-points, bands at 116 k-points): 12 s on 16 vCPUs (AMD EPYC).", "Together these used 12 vCPU-minutes."]}}